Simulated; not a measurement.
{"material": "amorphous HfSiO₄", "defect": "Ge in place of Hf", "method": "These results are calculated by density functional theory, in the hybrid HSE06 unless a key names another functional. The film is modelled by 6 periodic cells, with no surface, which were chosen from 8 for a low energy, a wide gap and few dangling bonds. First the learned potential PET-MAD-S 1.6 quenched them from the melt at about 70 K/ps, with springs to keep hot anions from pairing. r²SCAN then aged each by keeping whichever of over 100 local disturbances lowered it, and r²SCAN+rVV10 relaxed it to zero stress. Plain r²SCAN then relaxed its atoms once more. Each site is a random Hf atom of a cell. The film only relaxes about the defect, and isn't melted or annealed with it, so an impurity that was there during growth may be bonded otherwise. Our plane-wave PAW DFT code relaxed each charge at fixed volume and spin, first in r²SCAN (500 eV) from distorted starts and from the neighbouring charges' structures, and then in HSE06 (450 eV) from the best of those, at Γ. Spin–orbit coupling and zero-point motion are left out. Charged cells have Kumagai and Oba's correction, and vertical levels that of Gake et al., both in our own code, with the film's dielectric constants from perturbation theory in r²SCAN, at Γ in one to three of its cells.", "known_error": "In our tests, mostly on vacancies, H and main-group guests in oxides and nitrides, a site's thermodynamic level in HSE06 moved by 0.05 eV in VASP at the same structures (root mean square), by 0.2 in a cell four times as large, and by 0.2 with 60% more starts, which moved a mean of six sites by 0.1. Most hardly moved, and a few by 1 eV or more. Those starts moved HSE06's vertical levels by 0.4 eV, and formation energies in both HSE06 and r²SCAN by 0.2, apart from two sites in Si₃N₄. Where we compared them, HSE06's gaps of such cells lay from about 1.5 eV under measured ones (SiO₂ and AlN) to about 1 over (Nb₂O₅), so whether a level near an edge is in a real film's gap isn't settled.", "check_against_measurements": "In HSE06, eleven vertical levels in amorphous oxides were 0.9 eV from measured absorption, photoemission and detrapping energies (root mean square), which misses our bar of 0.6, though an absorption also has the attraction that these leave out. The error in a change was 1.2 eV, against 2.1 for predicting none. HSE06's thermodynamic levels in two silicate glasses failed against redox potentials in melts: under 80% of pairs were in order, and changes were worse than predicting none. A melt compensates each charge and these cells don't, and the errors follow the defect's charge, by about 1 eV for each unit.", "definitions": "A level is the Fermi level at which two relaxed charges are equal in energy, whatever barrier lies between them. A vertical level keeps the atoms of its first charge, and has no attraction between electron and hole. Each method's edges are its own highest filled and lowest empty levels of the same cell with nothing added. They can be tail states, and they and the film's own traps can lie on the miscoordinated atoms that a fast quench leaves. U is the level at which a charge gains an electron less that at which it loses one. It is given only at sites where every carrier is on or beside the defect, and the spin on the Ge changes in both steps with no bond between anions made or broken, so its mean needn't be the difference of the mean levels. A carrier counts as spread if under about half of it lies in a sphere of 15 atoms' volume. So small a cell can't hold a shallow, hydrogen-like state. A state with no unpaired electron is spin-restricted. Each method has its own state of each charge, which is the lowest that it found, except that one with a spread carrier has to be 0.7 eV lower to count, and one with a carrier trapped elsewhere 0.5 eV. Charges that weren't tried can be lower, as the film itself can trap further carriers. A bond is any contact within 0.45 Å of the covalent radii's sum that no third atom bridges at over 80°. Formation energies have the Fermi level at the method's own valence edge, and exchange atoms with Ge and hcp Hf. They leave out what the glass itself gained, where undoing the defect shows a gain. If the Ge held all the change, its formal valence would be the charge plus 4. An atom's spin or share is that in its Voronoi cell.", "charges_tried": ["+1", "0", "−1", "−2"], "site": "6 of 6", "place_angstrom": [6.1, 2.56, 10.02], "bonds_of_the_Hf_that_was_there_in_r2scan": "O at 1.91, O at 1.95, O at 1.98, O at 2.08, O at 2.15 Å", "the_host_cells_atoms_by_number_of_bonds_in_r2scan": {"Hf": {"5": 3, "6": 12, "7": 3}, "O": {"2": 36, "3": 36}, "Si": {"4": 18}}, "structure_before_relaxing_made_from_the_r2scan_host": {"lattice_angstrom": [[11.503, -0.005, 0.246], [-0.005, 11.708, -0.087], [0.246, -0.087, 11.244]], "positions_angstrom": {"Hf1": [4.73, 9.12, 5.4], "Hf2": [11.22, 11.03, 1.56], "Hf3": [3.26, 10.63, 8.06], "Hf4": [11.15, 4.14, 5.41], "Hf5": [0.31, 0.24, 9.45], "Hf6": [7.0, 9.18, 3.42], "Hf7": [7.96, 3.81, 1.02], "Hf8": [5.01, 0.48, 4.88], "Hf9": [8.44, 10.36, 5.98], "Hf10": [10.75, 2.57, 1.66], "Hf11": [3.76, 6.9, 3.51], "Hf12": [0.2, 5.58, 2.58], "Hf13": [6.19, 4.19, 4.73], "Hf14": [1.15, 3.53, 7.86], "Hf15": [9.31, 4.44, 9.1], "Hf16": [8.78, 1.14, 3.91], "Hf17": [2.84, 3.65, 4.81], "O18": [5.08, 11.12, 8.54], "O19": [7.39, 2.62, 5.31], "O20": [8.07, 10.08, 10.47], "O21": [9.92, 3.2, 11.4], "O22": [4.56, 1.51, 2.3], "O23": [4.51, 2.45, 4.93], "O24": [8.38, 10.76, 4.04], "O25": [1.13, 10.72, 4.95], "O26": [1.14, 11.14, 7.56], "O27": [5.47, 7.88, 3.83], "O28": [8.85, 7.53, 6.06], "O29": [4.18, 7.17, 1.52], "O30": [2.45, 2.82, 10.64], "O31": [10.13, 10.99, 9.15], "O32": [10.37, 10.15, 6.42], "O33": [10.85, 6.95, 7.58], "O34": [1.98, 6.53, 2.33], "O35": [0.61, 4.25, 0.92], "O36": [5.68, 4.45, 6.58], "O37": [0.27, 2.0, 8.65], "O38": [9.81, 2.66, 5.28], "O39": [4.0, 8.75, 7.37], "O40": [4.64, 1.43, 10.72], "O41": [2.02, 6.72, 7.61], "O42": [6.63, 2.12, 0.71], "O43": [2.31, 2.56, 3.18], "O44": [0.53, 8.11, 9.31], "O45": [8.84, 2.58, 2.45], "O46": [6.76, 9.24, 5.72], "O47": [8.51, 5.93, 8.13], "O48": [2.34, 0.88, 1.07], "O49": [6.34, 3.58, 2.67], "O50": [1.36, 5.11, 4.4], "O51": [9.48, 10.23, 1.32], "O52": [10.56, 0.79, 2.93], "O53": [6.78, 1.02, 3.3], "O54": [6.97, 9.44, 1.51], "O55": [10.72, 6.71, 1.57], "O56": [3.85, 10.98, 6.02], "O57": [3.78, 7.14, 5.62], "O58": [7.65, 5.52, 4.67], "O59": [10.01, 5.72, 10.44], "O60": [7.64, 3.94, 10.27], "O61": [2.98, 5.41, 11.24], "O62": [4.44, 6.16, 8.07], "O63": [8.8, 0.68, 6.1], "O64": [1.87, 8.01, 0.22], "O65": [6.29, 0.24, 6.39], "O66": [1.07, 8.8, 6.71], "O67": [2.98, 0.01, 3.55], "O68": [2.47, 0.39, 9.62], "O69": [3.12, 4.03, 7.05], "O70": [11.27, 0.98, 0.4], "O71": [0.74, 10.19, 10.8], "O72": [3.01, 9.03, 3.99], "O73": [6.84, 1.36, 8.74], "O74": [4.89, 3.74, 9.03], "O75": [7.73, 10.74, 7.99], "O76": [4.26, 5.01, 4.05], "O77": [1.16, 2.95, 5.82], "O78": [8.34, 5.67, 1.42], "O79": [8.46, 7.83, 3.58], "O80": [10.28, 5.95, 4.47], "O81": [1.17, 4.69, 9.47], "O82": [10.96, 4.36, 7.49], "O83": [5.42, 10.47, 3.91], "O84": [8.8, 7.98, 0.19], "O85": [8.98, 8.61, 8.41], "O86": [11.08, 3.72, 3.33], "O87": [8.7, 2.96, 7.78], "O88": [1.09, 10.15, 2.43], "O89": [2.82, 9.36, 9.46], "Si90": [2.98, 1.28, 2.51], "Si91": [8.6, 2.3, 6.36], "Si92": [3.53, 7.18, 7.22], "Si93": [1.56, 8.88, 10.3], "Si94": [0.46, 10.25, 6.33], "Si95": [6.07, 2.03, 2.23], "Si96": [6.41, 0.03, 7.99], "Si97": [2.75, 6.85, 0.89], "Si98": [9.26, 7.24, 7.6], "Si99": [3.07, 1.34, 10.81], "Si100": [0.71, 7.64, 7.78], "Si101": [1.84, 4.31, 10.87], "Si102": [9.43, 6.55, 0.59], "Si103": [4.55, 4.57, 7.71], "Si104": [8.79, 6.67, 4.64], "Si105": [8.82, 10.08, 9.07], "Si106": [8.27, 9.43, 0.6], "Si107": [2.06, 10.32, 3.7], "Ge108": [6.1, 2.56, 10.02]}}, "gap_in_hse06_ev": 5.85, "gap_in_r2scan_ev": 4.68, "levels": [{"charges": "+1/0", "above_valence_edge_in_hse06_ev": 0.9, "below_conduction_edge_in_hse06_ev": 4.95, "above_valence_edge_in_r2scan_ev": 0.2, "notes_on_hse06": ["Here a carrier lies mainly on the film's atoms beyond the defect's first neighbours at charge +1, in a trap that the film has anyway or that the defect made."]}, {"charges": "0/−1", "above_valence_edge_in_hse06_ev": 4.67, "below_conduction_edge_in_hse06_ev": 1.18, "above_valence_edge_in_r2scan_ev": 3.8}, {"charges": "−1/−2", "above_valence_edge_in_hse06_ev": 3.96, "below_conduction_edge_in_hse06_ev": 1.89, "above_valence_edge_in_r2scan_ev": 3.12}, {"charges": "0/−2", "above_valence_edge_in_hse06_ev": 4.32, "below_conduction_edge_in_hse06_ev": 1.54, "above_valence_edge_in_r2scan_ev": 3.46}], "vertical_levels": [{"from_charge": "−1", "to_charge": "0", "above_valence_edge_in_hse06_ev": 2.18, "below_conduction_edge_in_hse06_ev": 3.68}, {"from_charge": "−1", "to_charge": "−2", "above_valence_edge_in_hse06_ev": 5.8, "below_conduction_edge_in_hse06_ev": 0.05}, {"from_charge": "−2", "to_charge": "−1", "above_valence_edge_in_hse06_ev": 2.24, "below_conduction_edge_in_hse06_ev": 3.61}], "u_by_charge_in_hse06_ev": {"−1": -0.71}, "states_in_hse06": [{"charge": "+1", "unpaired_electrons": 1, "carriers": "some trapped elsewhere in the film", "lowest_of_the_charges_tried_at_fermi_levels": "below 0.90 eV", "formation_energy_in_r2scan_ev": 5.75, "correction_included_in_hse06_ev": -0.03, "bonds_of_the_added_Ge": "O at 1.74, O at 1.78, O at 1.79, O at 1.86, O at 1.96 Å", "atoms_with_most_spin": [{"atom": "O59", "spin": 0.54, "from_the_added_atom_angstrom": 4.8, "bonds": "Si at 1.69, Hf at 2.13 Å"}, {"atom": "O21", "spin": 0.44, "from_the_added_atom_angstrom": 4.0, "bonds": "Hf at 2.09, Hf at 2.19, Hf at 2.46 Å"}], "other_minima": [{"uncorrected_energy_over_this_in_hse06_ev": 0.65, "unpaired_electrons": 1}, {"uncorrected_energy_over_this_in_hse06_ev": 0.92, "unpaired_electrons": 1, "carriers": "on or beside the defect"}], "unpaired_electrons_tried_in_either_method": [1], "starts": {"HSE06": 3, "r²SCAN": 9}, "largest_force_ev_per_angstrom": 0.041, "relaxed_positions_of_atoms_that_moved_over_0.15_angstrom": {"Hf3": [3.38, 10.59, 8.24], "Hf7": [7.81, 3.84, 0.91], "Hf8": [4.93, 0.54, 5.15], "Hf13": [6.07, 4.18, 4.61], "Hf15": [9.13, 4.27, 8.97], "Hf16": [8.73, 1.11, 3.76], "O18": [5.2, 11.06, 8.72], "O19": [7.22, 2.5, 5.05], "O21": [9.85, 3.36, 11.15], "O26": [1.24, 10.98, 7.65], "O38": [9.63, 2.68, 5.18], "O40": [4.68, 1.63, 10.67], "O42": [6.55, 2.19, 0.52], "O45": [8.85, 2.63, 2.2], "O47": [8.53, 5.97, 8.29], "O53": [6.96, 0.9, 2.87], "O55": [10.53, 6.59, 1.66], "O56": [3.87, 10.97, 6.18], "O59": [9.79, 5.47, 10.61], "O60": [7.4, 3.84, 10.16], "O63": [8.65, 0.68, 5.98], "O64": [1.7, 7.98, 0.29], "O65": [6.13, 0.62, 6.71], "O66": [1.02, 8.71, 6.59], "O73": [6.93, 1.35, 9.15], "O74": [5.0, 3.57, 8.98], "O75": [7.8, 10.88, 7.99], "O78": [8.05, 5.69, 1.48], "O82": [10.8, 4.23, 7.52], "O83": [5.5, 10.63, 4.11], "O87": [8.39, 3.01, 7.58], "O89": [2.94, 9.33, 9.64], "Si91": [8.38, 2.29, 6.19], "Si95": [6.07, 1.96, 2.07], "Si96": [6.45, 0.15, 8.22], "Si102": [9.24, 6.49, 0.73]}}, {"charge": "0", "unpaired_electrons": 0, "lowest_of_the_charges_tried_at_fermi_levels": "above 0.90 eV and below 4.32 eV", "formation_energy_in_r2scan_ev": 5.95, "bonds_of_the_added_Ge": "O at 1.74, O at 1.79, O at 1.79, O at 1.84, O at 2.02 Å", "unpaired_electrons_tried_in_either_method": [0], "starts": {"HSE06": 1, "r²SCAN": 8}, "largest_force_ev_per_angstrom": 0.013, "relaxed_positions_of_atoms_that_moved_over_0.15_angstrom": {"Hf3": [3.41, 10.62, 8.22], "Hf8": [5.05, 0.55, 5.1], "Hf15": [9.13, 4.46, 8.93], "O18": [5.23, 11.06, 8.71], "O19": [7.32, 2.61, 5.15], "O25": [1.26, 10.8, 5.02], "O26": [1.27, 11.0, 7.66], "O28": [8.96, 7.64, 5.99], "O32": [10.48, 10.31, 6.44], "O40": [4.73, 1.64, 10.68], "O44": [0.64, 8.19, 9.25], "O47": [8.43, 6.04, 8.01], "O55": [10.62, 6.56, 1.51], "O56": [3.93, 10.99, 6.16], "O59": [9.77, 5.63, 10.39], "O60": [7.47, 3.83, 10.2], "O63": [8.63, 0.65, 6.01], "O65": [6.15, 0.66, 6.72], "O73": [6.96, 1.34, 9.18], "O74": [5.07, 3.61, 9.03], "O75": [7.82, 10.91, 7.99], "O78": [8.19, 5.65, 1.4], "O83": [5.47, 10.56, 4.07], "O85": [8.98, 8.75, 8.27], "O87": [8.48, 2.98, 7.66], "O89": [2.97, 9.36, 9.63], "Si91": [8.47, 2.27, 6.27], "Si96": [6.47, 0.18, 8.23], "Si99": [3.17, 1.46, 10.79]}}, {"charge": "−1", "unpaired_electrons": 1, "carriers": "on or beside the defect", "formation_energy_in_r2scan_ev": 9.75, "correction_included_in_hse06_ev": 0.35, "bonds_of_the_added_Ge": "O at 1.79, O at 1.80, O at 1.83, O at 2.16 Å", "atoms_with_most_spin": [{"atom": "Ge108", "spin": 0.5}, {"atom": "O60", "spin": 0.16, "from_the_added_atom_angstrom": 2.2, "bonds": "Hf at 1.98, Hf at 2.08, Ge at 2.16 Å"}, {"atom": "O40", "spin": 0.11, "from_the_added_atom_angstrom": 1.8, "bonds": "Si at 1.57, Ge at 1.83 Å"}], "unpaired_electrons_tried_in_either_method": [1], "starts": {"HSE06": 2, "r²SCAN": 11}, "largest_force_ev_per_angstrom": 0.042, "relaxed_positions_of_atoms_that_moved_over_0.15_angstrom": {"Hf7": [7.86, 3.59, 0.91], "Hf8": [5.14, 0.55, 4.96], "Hf9": [8.33, 10.53, 6.16], "Hf15": [9.1, 4.55, 9.08], "O19": [7.2, 2.75, 5.54], "O21": [9.86, 3.07, 11.33], "O22": [4.68, 1.28, 2.49], "O26": [1.19, 10.97, 7.63], "O30": [2.47, 2.79, 10.81], "O31": [10.2, 10.91, 9.31], "O32": [10.3, 10.42, 6.51], "O33": [10.65, 7.01, 7.97], "O36": [5.55, 4.66, 6.52], "O38": [9.66, 2.79, 5.16], "O39": [3.73, 8.77, 7.33], "O41": [1.84, 6.68, 7.4], "O42": [6.8, 1.8, 0.87], "O43": [2.41, 2.53, 3.07], "O44": [0.81, 8.24, 9.22], "O47": [8.27, 6.11, 8.21], "O48": [2.53, 0.76, 1.04], "O51": [9.57, 10.08, 1.27], "O53": [6.88, 1.02, 3.53], "O54": [7.03, 9.53, 1.63], "O62": [4.22, 6.19, 8.1], "O65": [6.41, 0.27, 6.51], "O66": [0.72, 8.7, 6.55], "O69": [3.03, 4.08, 6.92], "O73": [6.59, 1.74, 8.76], "O74": [4.67, 3.68, 8.91], "O75": [7.83, 11.14, 8.21], "O78": [8.3, 5.45, 1.44], "O81": [1.3, 4.6, 9.4], "O82": [10.99, 4.46, 7.34], "O84": [8.62, 7.83, 0.28], "O85": [8.76, 8.86, 8.17], "O89": [3.1, 9.49, 9.65], "Si92": [3.37, 7.17, 7.16], "Si93": [1.77, 8.94, 10.3], "Si95": [6.17, 1.88, 2.32], "Si96": [6.41, 0.3, 8.15], "Si98": [9.11, 7.34, 7.62], "Si102": [9.32, 6.42, 0.64], "Ge108": [5.79, 2.78, 9.98]}}, {"charge": "−2", "unpaired_electrons": 0, "carriers": "on or beside the defect", "lowest_of_the_charges_tried_at_fermi_levels": "above 4.32 eV", "formation_energy_in_r2scan_ev": 12.87, "correction_included_in_hse06_ev": 1.08, "bonds_of_the_added_Ge": "O at 1.85, O at 1.87, O at 1.89 Å", "unpaired_electrons_tried_in_either_method": [0, 2], "starts": {"HSE06": 2, "r²SCAN": 18}, "largest_force_ev_per_angstrom": 0.044, "relaxed_positions_of_atoms_that_moved_over_0.15_angstrom": {"Hf7": [7.75, 3.58, 0.71], "Hf9": [8.32, 10.56, 6.19], "Hf14": [1.14, 3.54, 7.69], "Hf15": [9.22, 4.73, 9.01], "O19": [7.28, 2.8, 5.51], "O20": [8.06, 9.84, 10.48], "O21": [9.78, 2.93, 11.29], "O22": [4.69, 1.25, 2.46], "O24": [8.41, 10.74, 4.2], "O26": [1.18, 10.96, 7.63], "O28": [8.99, 7.52, 5.94], "O30": [2.42, 2.74, 10.87], "O31": [10.17, 10.94, 9.31], "O32": [10.31, 10.47, 6.48], "O33": [10.64, 7.05, 7.92], "O35": [0.47, 4.31, 0.77], "O36": [5.55, 4.61, 6.51], "O37": [0.35, 1.94, 8.49], "O38": [9.72, 2.75, 5.19], "O39": [3.75, 8.75, 7.34], "O41": [1.85, 6.69, 7.39], "O42": [6.92, 1.66, 0.94], "O43": [2.45, 2.53, 3.03], "O44": [0.8, 8.26, 9.18], "O47": [8.27, 6.24, 8.14], "O48": [2.48, 0.7, 1.07], "O51": [9.6, 10.0, 1.23], "O53": [6.84, 1.03, 3.61], "O54": [7.04, 9.54, 1.63], "O59": [10.16, 5.73, 10.45], "O60": [7.8, 4.35, 10.17], "O62": [4.23, 6.15, 8.09], "O63": [8.78, 0.84, 6.12], "O65": [6.36, 0.31, 6.52], "O66": [0.72, 8.72, 6.51], "O69": [3.02, 4.11, 6.85], "O73": [6.54, 1.8, 8.81], "O74": [4.54, 3.59, 8.88], "O75": [7.78, 11.18, 8.24], "O77": [1.15, 2.89, 5.66], "O78": [8.47, 5.31, 1.44], "O81": [1.34, 4.55, 9.37], "O82": [11.08, 4.5, 7.3], "O84": [8.55, 7.73, 0.34], "O85": [8.77, 8.96, 8.05], "O87": [8.86, 3.11, 7.76], "O89": [3.11, 9.48, 9.67], "Si90": [3.09, 1.18, 2.5], "Si91": [8.59, 2.45, 6.38], "Si92": [3.39, 7.15, 7.16], "Si93": [1.76, 8.94, 10.3], "Si95": [6.2, 1.85, 2.34], "Si96": [6.37, 0.38, 8.17], "Si98": [9.12, 7.43, 7.53], "Si102": [9.39, 6.37, 0.64], "Si103": [4.42, 4.57, 7.63], "Si105": [8.77, 10.22, 9.13], "Si106": [8.27, 9.27, 0.65], "Ge108": [5.69, 2.83, 10.13]}}]}